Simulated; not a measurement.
{"formula": "PdF2", "space_group": "P2_1/c", "property": "band gap", "method": {"name": "HSE06, without phonons or spin–orbit coupling, but for the values that name the coupling", "program": "dft", "known_error": "We have no test on such crystals, and in our tests on nine compounds of Pd, Pt or Ir without moments, none an oxide, fluoride or chloride, HSE06 missed the measured gap by 0.3 eV on average, either way."}, "notes": ["If this gap lies between the filled and the empty d levels of Pd, excitations within that shell can absorb light far below it.", "HSE06's band edges were sought on its k-mesh, at points where the ground state's bands lie at or near their edges, and where its own levels pointed to a narrower gap. So a place that symmetry doesn't fix is usually taken from those bands, and is only rough.", "Coordinates of k are in the reciprocal axes of the conventional cell."], "caution": "The crystal's structure or ground state is in some doubt; see the notes after the results.", "structure": {"cell": {"a": 4.103, "b": 3.761, "c": 5.624, "beta": 111.98}, "sites": [["Pd", "2a", 0, 0, 0], ["F", "4e", 0.272, 0.2358, 0.8178]], "relaxed_in": "r²SCAN+rVV10", "starting_structure": "a calculated one from the Open Quantum Materials Database"}, "values": {"band_gap_eV": 2.7, "gap_type": "indirect", "valence_top_at": "Γ", "conduction_bottom_at": "near k = (0.31, 0, −0.22)", "least_direct_gap_eV": 2.83, "least_direct_gap_at": "Γ", "band_gap_with_spin_orbit_eV": 2.66}, "ground_state": {"method": "r²SCAN+rVV10", "program": "dft", "energy_above_hull_meV_per_atom": 74, "band_gap_eV": 0.88, "magnetic_order": "none"}, "notes_on_the_results": {"notes": ["The gap with spin–orbit coupling is HSE06's, less the 0.04 eV that the coupling takes from the gap in r²SCAN on this structure.", "The remaining notes are on the crystal's structure and ground state.", "The crystal lies 74 meV per atom above another structure of this formula, a measured one (COD 1008246) in space group Pa-3.", "Another structure of this formula, a measured one (COD 2310524) in space group P4_2/mnm, lies 56 meV per atom below the crystal."]}, "run_times": {"this_property": ["HSE06 single point with band energies (6 atoms, 180 k-points, bands at 6 k-points): 9 s on 16 vCPUs (AMD EPYC).", "r²SCAN single point, 2 runs (6 atoms): 6 s (120 k-points) and 9 s (490 k-points) on 4 vCPUs (AMD EPYC).", "r²SCAN single point with band energies (6 atoms, 270 k-points, bands at 417 k-points): 7 s on 16 vCPUs (AMD EPYC).", "r²SCAN single point with band energies (6 atoms, 270 k-points, bands at 15 k-points): 6 s on 4 vCPUs (AMD EPYC).", "r²SCAN+SOC single point with band energies (6 atoms, 180 k-points, with a search for the band edges over many further k-points): 8 s on 16 vCPUs (AMD EPYC).", "Together these used 7.8 vCPU-minutes.", "Of these, the runs added for a study of the band edges with spin–orbit coupling (methods run: r²SCAN, r²SCAN+SOC) used 5.4 vCPU-minutes.", "A calculation may also rest on runs that weren't added for it."]}}